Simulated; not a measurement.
{"formula": "Rb3Pb2NpTe6", "space_group": "C2/m", "property": "electric field gradients and quadrupole couplings", "method": {"name": "r²SCAN+rVV10", "program": "dft", "known_error": "In our tests on 74 crystals, none a known magnet or with a U, 83 quadrupole couplings lay typically 10% from the measured ones, but small ones can be far off, and in four salts with nearly degenerate d orbitals Fe's Mössbauer splittings were mostly 1.6 to 3 times too large."}, "notes": ["The gradients are for atoms at rest. Vzz is the tensor's principal value of largest size. A coupling is the size of eQVzz/h, for the isotope's tabulated quadrupole moment Q (Stone, IAEA, INDC(NDS)-0833, 2021). A site's number counts its element's sites in the structure's order.", "Spin–orbit coupling is left out, which can move the gradients at and beside Pb, Np and Te. In our tests it moved some heavy elements' by next to nothing, and Bi's in Bi₂Se₃ by over half.", "We haven't compared a gradient at Pb with measurement, so the known error doesn't cover it.", "The gradients are those of the magnetic state, whose order, uneven filling of the orbitals or slight distortion can give a site a gradient or an asymmetry that the structure's symmetry forbids. Where it makes a site's atoms differ, the largest is given. An NQR line leaves out the hyperfine field of that order, which would split it.", "The remaining notes are on the crystal's structure and ground state.", "A partly filled 5f shell has several states in r²SCAN, and a calculation can end in one that is up to 0.1 eV per atom above the lowest, with another gap and another ranking of the magnetic orders. In our tests, r²SCAN's volumes for metals with moments on uranium, plutonium or americium ran from 6% too small to 15% too large.", "The ground state's moments on neptunium are the spins alone, without the orbital moments that spin–orbit coupling brings. The real moments on neptunium, and their order, may be quite different, and in many such metals they vanish.", "r²SCAN+rVV10 can give a metal moments that are too large, or that the real one lacks, and can choose the wrong order."], "caution": "Some of these results are doubtful; see the notes after them.", "values": {"sites": {"Rb1": {"Vzz_1e21_V_per_m2": -3.55, "asymmetry": 0.01, "Vzz_axis": "at 40° to its shortest bond (to Te)", "isotope": "87Rb", "quadrupole_coupling_size_MHz": 11.5, "highest_NQR_line_MHz": 5.73}, "Rb2": {"Vzz_1e21_V_per_m2": -3.27, "asymmetry": 0.06, "Vzz_axis": "at 40° to its shortest bond (to Te)", "isotope": "87Rb", "quadrupole_coupling_size_MHz": 10.6, "highest_NQR_line_MHz": 5.29}, "Pb": {"Vzz_1e21_V_per_m2": -2.35, "asymmetry": 0.32}, "Np": {"Vzz_1e21_V_per_m2": null}, "Te1": {"Vzz_1e21_V_per_m2": -14.7, "asymmetry": 0.11}, "Te2": {"Vzz_1e21_V_per_m2": -14.2, "asymmetry": 0.27}}}, "structure": {"cell": {"a": 7.976, "b": 13.807, "c": 8.823, "beta": 107.47}, "sites": [["Rb", "2a", 0, 0, 0], ["Rb", "4g", 0, 0.326, 0], ["Pb", "4h", 0, 0.1653, 0.5], ["Np", "2d", 0, 0.5, 0.5], ["Te", "4i", 0.253, 0, 0.7067], ["Te", "8j", 0.226, 0.3413, 0.7033]], "relaxed_in": "r²SCAN+rVV10", "starting_structure": "a calculated one from the Alexandria database"}, "ground_state": {"method": "r²SCAN+rVV10", "program": "dft", "energy_above_hull_meV_per_atom": 41, "magnetic_order": "antiferromagnetic", "kind_of_order_is_decided_in_this_method": false}, "notes_on_the_results": {"notes": ["In 10²¹ V/m², Vzz comes out as −1.11 (asymmetry 0.86) at Np. That isn't given as a value, since the f shell may be partly filled, and this calculation can't be relied on for which of its orbitals are filled.", "At Pb, Te1 and Te2, a coarser mesh of k-points may change the gradient by up to a quarter, or by 0.04 × 10²¹ V/m² where it is small.", "Where the asymmetry is near 1, Vzz's sign and axis say little.", "The remaining notes are on the crystal's structure and ground state.", "The magnetic order is undecided, since the orders that were compared may have ended in different structures or states.", "The ground state's Fermi level lies about 0.4 eV below a gap of about 0.7 eV, with 2 holes between them for every 24 atoms. DFT can miss strong correlation in the 5f bands of neptunium, so the real states at the Fermi level may be quite different."]}, "run_times": {"this_property": ["r²SCAN+rVV10 single point with electric field gradients, 2 runs (24 atoms, spin-polarised): 2.4 min (96 k-points) and 4.2 min (216 k-points) on 16 vCPUs (AMD EPYC)."]}}